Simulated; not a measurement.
{"formula": "Y2Ga7", "space_group": "P-3m1", "property": "orbital make-up of the electronic states", "method": {"name": "r²SCAN, with Löwdin's projections of the states", "program": "our DFT code", "known_error": "In our tests on 61 crystals, our DFT code and VASP agreed within 0.05 eV on a centre and 1 point on a share nine times in ten, but another choice of orbitals often changes a share by 10 to 60% of itself, and typically moves a centre by 0.1 eV, or by 0.3 for an early metal's d and 0.7 for a metal's p."}, "notes": ["Our DFT code projects the states on free atoms' orbitals, made orthogonal by Löwdin's method, and our own script averages over energy, so counts and shares are approximate.", "A shell's centre is the mean energy of the middle 80% of its filled states, over all its element's atoms, and its marks are the means around their 10% and 90% points. Its count includes its share of the bonds, so a formally empty shell has one too.", "Energies are from the Fermi level, and states are counted down to −17 eV. A shell may have gaps between its marks, so its centre is a mean and needn't be a level. Weight in a distant band can pull a mark far out, and the centre too.", "Densities of states are of both spins, and are converged to about 5%, except beside narrow peaks and in dips. Those at the Fermi level are averaged over about 0.1 eV, so beside a steep edge they take in its tail.", "The rest of the states lies in shells that aren't named, such as most elements' outer s, or in no orbital, as between the atoms. Most metals' empty p shells aren't projected on, so their neighbours' counts and shares take in part of that weight.", "The d shell of Y is wide enough to take in part of the neighbours' states, so its weight in the filled states and at the Fermi level can be too high."], "values": {"filled_shells": {"Y 4d": {"electrons_per_atom": 2.1, "centre_eV": -2.61, "lower_mark_eV": -7.3, "upper_mark_eV": -0.5}, "Ga 4s": {"electrons_per_atom": 1.0, "centre_eV": -6.66, "lower_mark_eV": -10.4, "upper_mark_eV": -1.9}, "Ga 4p": {"electrons_per_atom": 2.1, "centre_eV": -3.88, "lower_mark_eV": -8.8, "upper_mark_eV": -1.0}}, "states_at_the_fermi_level_per_eV_per_atom": 0.29, "mean_states_per_eV_per_atom_in_ranges_from_the_fermi_level": {"−1.5 to 0 eV": 0.36, "−0.3 to 0 eV": 0.3, "0 to 0.3 eV": 0.3, "0 to 1.5 eV": 0.4}, "shares_at_the_fermi_level_percent": {"Ga 4p": 46, "Y 4d": 31, "Ga 4s": 17, "the rest": 6}, "states_at_the_fermi_level_per_eV_per_atom_of_its_element": {"Y 4d": 0.4, "Ga 4s": 0.065, "Ga 4p": 0.17}}, "structure": {"cell": {"a": 5.904, "c": 5.631}, "sites": [["Y", "2d", "1/3", "2/3", 0.1429], ["Ga", "1a", 0, 0, 0], ["Ga", "6i", 0.1807, 0.8193, 0.6662]], "relaxed_in": "r²SCAN", "starting_structure": "a calculated one from the Open Quantum Materials Database"}, "ground_state": {"method": "r²SCAN", "program": "our DFT code", "energy_above_hull_meV_per_atom": 32, "magnetic_order": "none"}, "notes_on_the_results": {"notes": ["Within 1.5 eV of the Fermi level the density of states, per eV and atom and averaged over about 0.1 eV, is highest (0.62) at the upper end of that range. Within 1.5 eV of the Fermi level it is lowest (0.27) at −0.40 eV."]}, "run_times": {"this_property": ["Our DFT code, r²SCAN single point with density of states (9 atoms, 7×7×7 k-mesh, 2,028-point k-mesh for the density of states): 17 s on 16 vCPUs (AMD EPYC)."]}}